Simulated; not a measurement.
{"formula": "FePS3", "space_group": "C2/m", "property": "one free layer's structure and bands, and the energy to peel it off the crystal", "method": {"name": "r²SCAN+rVV10, with HSE06 for the gap that is marked so", "program": "dft", "known_error": "Layers with moments or a Hubbard U are all but untested against measurement, and in our tests of r²SCAN+rVV10 on others its exfoliation energies lay within the wide scatter of measurements for three crystals and 35% under the one measurement for a fourth, the gaps of 11 monolayers were on average a fifth narrower than tunnelling spectra give on a substrate (which itself narrows them), and the ionisation energies of three dichalcogenides were within 0.15 eV of the usual values on a substrate, so that with the narrow gaps their affinities came out 0.4 to 0.6 eV too large, while wide-gap BN's ionisation energy was 1.5 eV too small. Those tests were all without HSE06."}, "notes": ["The gap is called direct or indirect in the zone of the layer's magnetic cell.", "X lies along the layer's a, and Y along its b.", "Here k is in the reciprocal vectors of the layer's cell.", "The layer's values leave out spin–orbit coupling.", "The free layer keeps the order of spins that it has within the crystal, and no other was tried.", "The shortest contact between the crystal's layers is S–S.", "The layer was relaxed with about 14 Å of vacuum between its images, keeping its symmetry, and wasn't tested for distortions or unstable vibrations. Its cell is converged to about 0.3% by its stress, with any steps made between relaxations in fixed cells.", "The space group and the ground state are the bulk crystal's, as are the sizes of the errors in the later notes, though their warnings about the method hold for the layer too.", "The remaining notes are on the crystal's structure and ground state.", "r²SCAN's large moments can open a gap in a chalcogenide or pnictide of Fe, Co or Ni that is really a metal, as FeSe is, though a real gap may also be over twice as wide.", "r²SCAN+rVV10 can choose the wrong magnetic order, or give one to a crystal that really has none."], "caution": "Some of these results are doubtful; see the notes after them.", "values": {"exfoliation_energy_meV_per_Å2": 17.8, "exfoliation_energy_meV_per_atom": 54, "layer_band_gap_eV": 0.62, "layer_gap_is_direct": null, "layer_least_direct_gap_eV": 0.63, "layer_least_direct_gap_at": "Y", "layer_band_gap_hse06_eV": 2.75, "layer_ionisation_energy_eV": 5.55, "layer_electron_affinity_eV": 4.93, "layer_magnetic_order": "antiferromagnetic", "layer_thickness_between_outermost_nuclei_Å": 3.18, "layer_strain_when_freed_percent": 0.0, "layer_spacing_in_the_crystal_Å": 6.39, "shortest_contact_between_layers_Å": 3.77}, "structure": {"free_layer": {"layer_group_in_its_standard_setting": "c2/m11", "cell": {"a": 5.864, "b": 10.302, "gamma": 90.0}, "columns": ["element", "x", "y", "height_Å", "moment_within_its_sphere_μB"], "atoms": [["Fe", 0.0, 0.1758, 0.0, 3.44], ["Fe", 0.0, 0.8242, 0.0, -3.44], ["Fe", 0.5, 0.3242, 0.0, 3.44], ["Fe", 0.5, 0.6758, 0.0, -3.44], ["P", 0.0054, 0.5, -1.091, 0.0], ["P", 0.5054, 0.0, -1.091, 0.0], ["P", 0.4946, 0.0, 1.091, 0.0], ["P", 0.9946, 0.5, 1.091, 0.0], ["S", 0.3372, 0.1662, -1.589, 0.06], ["S", 0.3372, 0.8338, -1.589, -0.06], ["S", 0.8372, 0.3338, -1.589, 0.06], ["S", 0.8372, 0.6662, -1.589, -0.06], ["S", 0.3423, 0.5, -1.536, 0.0], ["S", 0.8423, 0.0, -1.536, 0.0], ["S", 0.1577, 0.0, 1.536, 0.0], ["S", 0.6577, 0.5, 1.536, 0.0], ["S", 0.1628, 0.3338, 1.589, 0.06], ["S", 0.1628, 0.6662, 1.589, -0.06], ["S", 0.6628, 0.1662, 1.589, 0.06], ["S", 0.6628, 0.8338, 1.589, -0.06]], "relaxed_in": "r²SCAN+rVV10"}, "bulk_crystal": {"cell": {"a": 5.864, "b": 10.302, "c": 6.697, "beta": 107.3}, "sites": [["Fe", "4g", 0, 0.1762, 0], ["P", "4i", 0.4467, 0, 0.829], ["S", "4i", 0.239, 0, 0.2395], ["S", "8j", 0.2476, 0.3336, 0.2481]], "relaxed_in": "r²SCAN+rVV10", "starting_structure": "a measured one from the Crystallography Open Database"}}, "ground_state": {"method": "r²SCAN+rVV10", "program": "dft", "energy_above_hull_meV_per_atom": 6, "magnetic_order": "antiferromagnetic"}, "notes_on_the_results": {"notes": ["The layer's gap comes out indirect, with its valence top at a point 0.5 of the way from Γ to Y and its conduction bottom at a point near k = (0.12, 0.46), but by under 0.1 eV, too little for the method to settle.", "In HSE06, by the DFT code, at the same positions and without spin–orbit coupling, the layer's gap is 2.75 eV. The crystal's gap in HSE06 is 2.66 eV.", "The cell given is the layer's magnetic one, with 2 times the area of its chemical cell."]}, "run_times": {"this_property": ["r²SCAN+rVV10 single point, 9 runs (20 atoms, spin-polarised): from 13 s (18 k-points, cell with vacuum) to 23 s (108 k-points) on 16 vCPUs, summing to 2.6 min.", "r²SCAN+rVV10 relaxation in a fixed cell, 3 runs (20 atoms, 18 k-points, spin-polarised, cell with vacuum): from 18 s (5 steps) to 36 s (6 steps) on 16 vCPUs, summing to 76 s.", "r²SCAN+rVV10 single point with band energies, 2 runs (20 atoms, 18 k-points, spin-polarised, cell with vacuum): 37 s (bands at 39 k-points) and 47 s (bands at 54 k-points) on 16 vCPUs (AMD EPYC).", "HSE06 single point with band energies, 2 runs (20 atoms, 6 k-points, spin-polarised, cell with vacuum): 35 s (bands at 1 k-point) and 53 s (bands at 4 k-points) on 32 vCPUs (AMD EPYC).", "HSE06 single point with band energies (20 atoms, 24 k-points, bands at 2 k-points, spin-polarised): 62 s on 16 vCPUs (AMD EPYC).", "Together these used 2.5 vCPU-hours."]}}